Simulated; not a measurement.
{"formula": "BaSe", "space_group": "Fm-3m", "property": "relaxed structure and ground state", "method": {"name": "rVV10", "program": "VASP 6.6.1", "in_general": "The crystal is relaxed with density functional theory in VASP, a plane-wave PAW code, using rVV10, a nonlocal van der Waals functional, with spin. DFT starts from a learned potential's guess (PET-MAD or PET-OMat) where that lies near the starting structure, and from the starting structure too where the guess goes far. A few collinear magnetic orders are tried wherever a moment survives, and the relaxation keeps the starting symmetry unless such an order lowers it. All this is at 0 K, for perfectly ordered crystals, without zero-point energy, spin–orbit coupling or a Hubbard U. VASP gives the energies, forces and stresses, and our own optimiser moves the atoms and the cell, with the stress corrected for the finite cutoff."}, "values": {"volume_Å3_per_atom": 36.91, "density_g_per_cm3": 4.87, "formation_energy_eV_per_atom": -2.112, "band_gap_eV": 1.86, "least_direct_gap_eV": 2.07, "magnetic_order": "none"}, "structure": {"cell": {"a": 6.659}, "sites": [["Ba", "4a", 0, 0, 0], ["Se", "4b", 0.5, 0.5, 0.5]], "relaxed_in": "rVV10", "starting_structure": "a measured one from the Crystallography Open Database", "before_relaxation": {"space_group": "Fm-3m", "cell": {"a": 6.6}, "sites": [["Ba", "4a", 0, 0, 0], ["Se", "4b", 0.5, 0.5, 0.5]]}}, "measured": ["Measured at an unlisted temperature: a = 6.600 Å (Wyckoff, Crystal Structures, volume 1, 1963; COD 9008601). The relaxed volume is 2.7% larger."], "notes_on_the_results": {"notes": ["Relaxed BaSe: space group Fm-3m, 2 atoms in the primitive cell, 36.91 Å³ per atom, 4.87 g/cm³", "Neighbours: Ba has 6 Se at 3.33 Å [BaSe₆ octahedron]. Se has 6 Ba at 3.33 Å.", "Formation energy: −2.112 eV per atom, from bcc Ba (space group Im-3m) and trigonal Se (space group P3_121).", "Magnetism: no moments survive from a start with parallel spins.", "Band gap (rVV10): 1.86 eV, indirect, from Γ to X. The least direct gap is 2.07 eV, at X."]}, "run_times": {"this_calculation": ["VASP, rVV10 single point (2 atoms, 4×4×4 k-mesh, spin-polarised, light settings): 14 s on 16 vCPUs (AMD EPYC).", "The learned potential PET-OMat, finite-difference Hessian to precondition DFT's relaxation, 2 runs (2 atoms): 8 to 10 s each on 4 vCPUs (AMD EPYC).", "VASP, rVV10 relaxation, 2 runs (2 atoms, 3 steps): 29 s (4×4×4 k-mesh) and 42 s (7×7×7 k-mesh) on 16 vCPUs (AMD EPYC).", "VASP, rVV10 single point with band energies (2 atoms, 5×5×5 k-mesh, bands at 71 k-points): 22 s on 16 vCPUs (AMD EPYC).", "Together these used 30 vCPU-minutes."]}}